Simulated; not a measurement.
{"formula": "KZn4(BO3)3", "space_group": "P2/c", "property": "the band gap in LAK, TASK, mTASK or HLE17, semilocal stand-ins for a hybrid", "method": {"name": "a meta-GGA made for gaps, starting from the crystal as relaxed in r²SCAN", "program": "VASP 6.6.1", "settings": {"functional": "mTASK"}, "run_in": "mTASK", "in_general": "Each meta-GGA is self-consistent on the ground state's structure and magnetic order, without spin–orbit coupling. Against measured gaps, our mean signed errors for s–p semiconductors and for insulators over 4.5 eV were: TASK +0.1 and −0.5 eV, mTASK +0.4 and +0.5, LAK −0.2 and −2.4, HLE17 −0.3 and −1.7, and r²SCAN −0.6 and −2.5. All were low for oxides with empty d shells, and TASK averaged −0.7 in oxides and fluorides. VASP gives the levels, and our own scripts find the band edges. Any check in GPAW calls Libxc through a wrapper of our own for LAK and HLE17, and makes some of its PAW files afresh."}, "values": {"band_gap_in_mTASK_in_eV": 5.25, "excess_of_the_least_direct_gap_over_the_band_gap_in_mTASK_in_eV": 0}, "structure": {"cell": {"a": 6.891, "b": 4.99, "c": 12.508, "beta": 92.81}, "sites": [["K", "2e", 0, 0.2012, 0.25], ["Zn", "4g", 0.208, 0.337, 0.5601], ["Zn", "4g", 0.4881, 0.1515, 0.1231], ["B", "2f", 0.5, 0.6557, 0.25], ["B", "4g", 0.1868, 0.1507, 0.9502], ["O", "2f", 0.5, 0.3793, 0.25], ["O", "4g", 0.039, 0.2497, 0.8882], ["O", "4g", 0.2576, 0.1091, 0.4337], ["O", "4g", 0.2742, 0.2943, 0.0347], ["O", "4g", 0.4072, 0.2066, 0.6674]], "relaxed_in": "r²SCAN", "starting_structure": "a measured one from the Crystallography Open Database"}, "notes_on_the_results": {"notes": ["Band gap in mTASK, by VASP, on the structure that r²SCAN gave: 5.25 eV, direct, at Γ.", "Band gap in r²SCAN itself, by our DFT code in the ground state: 3.43 eV, indirect, from the zone-boundary point k = (0.5, 0.5, −0.5) to Γ. Here k is in the reciprocal axes of the conventional cell."]}, "run_times": {"this_calculation": ["VASP, mTASK ground state and band-edge search (34 atoms, 24 k-points): 22 min on 16 vCPUs (AMD EPYC)."]}}